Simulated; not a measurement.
{"formula": "CsK2PdF5", "space_group": "P4/mbm", "property": "dielectric response", "method": {"name": "r²SCAN perturbation theory, at 0 K", "program": "dft", "known_error": "In our tests against measurements, in r²SCAN, electronic permittivities under 5, in transition metals' compounds, were typically 10% off (4 crystals), and static ones under 20 were 4% off (85, mostly measured at room temperature)."}, "notes": ["The indices and the reflectance, at normal incidence, hold well below the gap and above the vibrations, and the polarisability is by Clausius and Mossotti's relation. A single permittivity is a mean over directions, and the single index and the reflectance follow from the mean electronic permittivity. The principal indices are listed lowest first, and the birefringence is their spread.", "Tensors have x along a and y in the plane of a and b, and a Born tensor is that of the atom at its site's listed position, with a row for each direction of the field. An element's sites are numbered in the structure's order.", "The listed frequencies are harmonic, at Γ and transverse, with each degenerate set given once. Stability away from Γ wasn't calculated.", "The remaining notes are on the crystal's structure and ground state.", "In our tests on compounds of Rh, Ir, Pd, Pt or Au with oxygen or a halogen, the gap in r²SCAN was typically 30 to 50% narrower than HSE06's, which may itself be too wide."], "structure": {"cell": {"a": 7.317, "c": 6.211}, "sites": [["Cs", "2a", 0, 0, 0], ["K", "4h", 0.1753, 0.6753, 0.5], ["Pd", "2d", 0, 0.5, 0], ["F", "2b", 0, 0, 0.5], ["F", "8k", 0.3681, 0.8681, 0.2269]], "relaxed_in": "r²SCAN", "starting_structure": "a calculated one from the Materials Project"}, "values": {"static_permittivity": 6.44, "electronic_permittivity": 2.37, "ionic_permittivity": 4.08, "refractive_index": 1.54, "principal_refractive_indices": [1.535, 1.535, 1.547], "birefringence": 0.012, "reflectance_below_the_gap": 0.045, "electronic_polarisability_Å3_per_formula_unit": 12.4, "static_permittivity_tensor": [[5.67, 0, 0], [0, 5.67, 0], [0, 0, 7.98]], "electronic_permittivity_tensor": [[2.36, 0, 0], [0, 2.36, 0], [0, 0, 2.39]], "born_charges_e": [{"site": "Cs", "mean": 1.3, "tensor": [[1.32, -0.06, 0], [0.06, 1.32, 0], [0, 0, 1.28]]}, {"site": "K", "mean": 1.24, "tensor": [[1.2, 0.05, 0], [0.05, 1.2, 0], [0, 0, 1.32]]}, {"site": "Pd", "mean": 1.44, "tensor": [[1.11, -0.99, 0], [-0.99, 1.11, 0], [0, 0, 2.11]]}, {"site": "F1", "mean": -1.23, "tensor": [[-1.14, 0.07, 0], [-0.07, -1.14, 0], [0, 0, -1.39]]}, {"site": "F2", "mean": -1.0, "tensor": [[-0.92, -0.22, 0.33], [-0.22, -0.92, 0.33], [0.34, 0.34, -1.16]]}], "infrared_active_frequencies_cm-1": [54, 65, 76, 90, 108, 118, 150, 161, 171, 185, 235, 240, 249, 531, 541], "permittivity_that_each_adds": [0.02, 0.81, 0.31, 0.13, 0.49, 0.23, 0.17, 0.7, 0.66, 0.21, 0.05, 0.07, 0.02, 0.11, 0.11], "other_optical_frequencies_cm-1": [55, 81, 84, 92, 113, 113, 113, 123, 126, 133, 139, 167, 181, 189, 196, 230, 232, 250, 477, 526, 528, 529], "highest_polar_longitudinal_frequency_cm-1": 570}, "ground_state": {"method": "r²SCAN", "program": "dft", "energy_above_hull_meV_per_atom": 0, "magnetic_order": "none"}, "notes_on_the_results": {"notes": ["Of the 4.08 that the ions add to the mean permittivity, 0.81 comes from the vibration at 65 cm⁻¹ (kinetic energy 66% Cs, 18% Pd and 14% F), 0.70 from that at 161 cm⁻¹ (75% K and 17% F) and 0.66 from that at 171 cm⁻¹ (86% F and 13% K). The polar vibrations' mean frequency, weighted by what each adds and taken over inverse squares, is 102 cm⁻¹.", "The lowest optical vibration's kinetic energy is 67% Cs, 20% Pd and 12% F, and the highest one's 74% F and 26% Pd.", "The structure's symmetry forbids piezoelectricity."]}, "run_times": {"this_property": ["r²SCAN DFPT Γ-point phonons, permittivity and Born charges with their ground state (18 atoms, 48 k-points, further k-points of its own for the field's response): 53 s on 16 vCPUs (AMD EPYC)."]}}